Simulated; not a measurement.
{"series": "A free film of a compound in the phase monoclinic (P2₁/c) with (001) faces, 4 layers of cations thick, with its lattice free, bare", "what_changes": "the compound", "about": "These values are gathered from the members' own records, and the series may have further members that aren't given here. A pair of members is compared in the methods that have both. The methods disagree on it if two put it in opposite orders, each by more than any stated margin, and it's otherwise too close to tell if one is within that margin. Signs are counted likewise. A percentage is null where the mean size is within the margin. Agreement between methods doesn't show that they're right.", "quantities": [{"quantity": "the film's energy over the compound's usual crystal, in meV per cation", "methods_and_checks": ["Single points, in VASP unless another code is named, on r²SCAN+rVV10 structures that the learned potential PET-MAD searched, at 0 K with static nuclei. One-shot HSE06 is HSE06's energy and levels on r²SCAN+rVV10's orbitals, without self-consistency. r²SCAN+rVV10's bare surface energies, as means over Wulff shapes, against 17 measured on oxides, nearly all by calorimetry on powders: 28% off on average (our mark is 25%), and 7 are too large in size; the changes between them are 79% off (mark 50%), and 37 of 49 go the right way. This missed our marks. The measurements disagree too: monoclinic ZrO2 has 3.45 J/m² by its heat of solution (Radha et al., 2009), and 1.93 by that of adsorbing water (Drazin and Castro, 2015). r²SCAN+rVV10's shifts of the outer atoms, against 18 from diffraction on TiO2, Al2O3, MgO and ZnO: 64% off on average (our mark is 40%), and 12 are too large in size; 16 of 18 have the right sign. This missed our marks. A search with twice the effort, from another seed, found a lower form, by over 0.02 J/m², in 0 of 40 bare films that keep their phase. The largest gain was 0.00 J/m², or 0% of their mean surface energy. The records give the forms so found, but a film with no such start may have missed as much."], "members": [{"member": "HfO2", "note": "It has left its phase, as it was cut.", "r²SCAN+rVV10": 576.6, "r²SCAN": 479.3, "PBEsol": 448.5, "LDA": 545.3, "one-shot HSE06": 413.0, "HSE06": 412.1}, {"member": "ZrO2", "note": "It has left its phase, as it was cut.", "r²SCAN+rVV10": 515.2, "r²SCAN": 423.7, "PBEsol": 397.5, "LDA": 497.3, "one-shot HSE06": 366.6, "HSE06": 367.4}, {"member": "Hf0.5Zr0.5O2", "note": "It has left its phase, as it was cut.", "r²SCAN+rVV10": 543.0, "r²SCAN": 448.5, "PBEsol": 420.9, "LDA": 519.5, "one-shot HSE06": 387.5, "HSE06": 387.5}], "agreement": {"margin": 4.0, "all methods": {"on_each_member's_sign": {"agree": 3, "disagree": 0}, "on_each_pair's_order": {"agree": 3, "disagree": 0}}, "r²SCAN against r²SCAN+rVV10": {"on_each_member's_sign": {"agree": 3, "disagree": 0}, "on_each_pair's_order": {"agree": 3, "disagree": 0}, "mean_difference": -94.4, "mean_absolute_difference_as_percent_of_the_mean_size": 17.3, "mean_absolute_difference_in_changes_between_members_as_percent_of_their_mean_size": 9.4}, "PBEsol against r²SCAN+rVV10": {"on_each_member's_sign": {"agree": 3, "disagree": 0}, "on_each_pair's_order": {"agree": 3, "disagree": 0}, "mean_difference": -123.0, "mean_absolute_difference_as_percent_of_the_mean_size": 22.5, "mean_absolute_difference_in_changes_between_members_as_percent_of_their_mean_size": 16.9}, "LDA against r²SCAN+rVV10": {"on_each_member's_sign": {"agree": 3, "disagree": 0}, "on_each_pair's_order": {"agree": 3, "disagree": 0}, "mean_difference": -24.2, "mean_absolute_difference_as_percent_of_the_mean_size": 4.4, "mean_absolute_difference_in_changes_between_members_as_percent_of_their_mean_size": 21.8}, "one-shot HSE06 against r²SCAN+rVV10": {"on_each_member's_sign": {"agree": 3, "disagree": 0}, "on_each_pair's_order": {"agree": 3, "disagree": 0}, "mean_difference": -156.0, "mean_absolute_difference_as_percent_of_the_mean_size": 28.6, "mean_absolute_difference_in_changes_between_members_as_percent_of_their_mean_size": 24.4}, "HSE06 against r²SCAN+rVV10": {"on_each_member's_sign": {"agree": 3, "disagree": 0}, "on_each_pair's_order": {"agree": 3, "disagree": 0}, "mean_difference": -156.0, "mean_absolute_difference_as_percent_of_the_mean_size": 28.6, "mean_absolute_difference_in_changes_between_members_as_percent_of_their_mean_size": 27.2}}}, {"quantity": "the film's gap, in eV", "methods_and_checks": ["Single points, in VASP unless another code is named, on r²SCAN+rVV10 structures that the learned potential PET-MAD searched, at 0 K with static nuclei. One-shot HSE06 is HSE06's energy and levels on r²SCAN+rVV10's orbitals, without self-consistency. The crystals' ionisation energies in HSE06, one-shot or self-consistent, against 9 from photoemission on oxides and GaN: 7% off on average (our mark is 10%), and 3 are too large in size; the changes between them are 71% off (mark 50%), and 24 of 27 go the right way. This missed our marks. A search with twice the effort, from another seed, found a lower form, by over 0.02 J/m², in 0 of 40 bare films that keep their phase. The largest gain was 0.00 J/m², or 0% of their mean surface energy. The records give the forms so found, but a film with no such start may have missed as much. One-shot gaps are wider than self-consistent ones by 10% in TiO2, 32% in CeO2, and within 5% of them in our other compounds that had both."], "members": [{"member": "HfO2", "note": "It has left its phase, as it was cut.", "r²SCAN+rVV10": 5.18, "one-shot HSE06": 6.49, "HSE06": 6.36}, {"member": "ZrO2", "note": "It has left its phase, as it was cut.", "r²SCAN+rVV10": 4.71, "one-shot HSE06": 5.97, "HSE06": 5.85}, {"member": "Hf0.5Zr0.5O2", "note": "It has left its phase, as it was cut.", "r²SCAN+rVV10": 4.92, "one-shot HSE06": 6.2, "HSE06": 6.08}], "agreement": {"margin": 0.05, "all methods": {"on_each_member's_sign": {"agree": 3, "disagree": 0}, "on_each_pair's_order": {"agree": 3, "disagree": 0}}, "one-shot HSE06 against r²SCAN+rVV10": {"on_each_member's_sign": {"agree": 3, "disagree": 0}, "on_each_pair's_order": {"agree": 3, "disagree": 0}, "mean_difference": 1.28, "mean_absolute_difference_as_percent_of_the_mean_size": 26.0, "mean_absolute_difference_in_changes_between_members_as_percent_of_their_mean_size": 10.6}, "HSE06 against r²SCAN+rVV10": {"on_each_member's_sign": {"agree": 3, "disagree": 0}, "on_each_pair's_order": {"agree": 3, "disagree": 0}, "mean_difference": 1.16, "mean_absolute_difference_as_percent_of_the_mean_size": 23.5, "mean_absolute_difference_in_changes_between_members_as_percent_of_their_mean_size": 8.5}}}, {"quantity": "the mean strain of the free lattice, in per cent", "methods_and_checks": ["Single points, in VASP unless another code is named, on r²SCAN+rVV10 structures that the learned potential PET-MAD searched, at 0 K with static nuclei. One-shot HSE06 is HSE06's energy and levels on r²SCAN+rVV10's orbitals, without self-consistency. It hasn't been checked against measurements. A search with twice the effort, from another seed, found a lower form, by over 0.02 J/m², in 0 of 40 bare films that keep their phase. The largest gain was 0.00 J/m², or 0% of their mean surface energy. The records give the forms so found, but a film with no such start may have missed as much."], "members": [{"member": "HfO2", "note": "It has left its phase, as it was cut.", "r²SCAN+rVV10": -0.92}, {"member": "ZrO2", "note": "It has left its phase, as it was cut.", "r²SCAN+rVV10": -0.95}, {"member": "Hf0.5Zr0.5O2", "note": "It has left its phase, as it was cut.", "r²SCAN+rVV10": -0.94}]}]}